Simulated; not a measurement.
{"material": "Ti(0001) on Ta₂C(0001) (anti-CdI₂ structure)", "family": "metal films on ceramics with which they would react", "design": {"metal": "Ti(0001)", "substrate": "Ta2C(0001)"}, "interface": "Ti(0001) on Ta₂C(0001) (anti-CdI₂ structure)", "metal_structure": "hcp", "model": "A clean film on a clean face, at 0 K. It is strained to a common cell with at least six of its atoms to a layer, and never to a smaller one or a multiple of that, even where the two lattices match, so it usually meets the face at many different sites. The work of adhesion is the work to part them, or twice the metal's surface energy if that is less. The contact angle follows from it by the Young–Dupré equation.", "method": "r²SCAN+rVV10 with PAW at 450 eV, in the DFT code. The learned potential PET-MAD searched for the face's reconstruction and the film's placing, and DFT relaxed the lowest that it found, with the ceramic's lower half held and the film's outer layers rigid. There is no dipole correction. Each material's crystal and surface energy, and an insulator's band edges, were calculated once beforehand, and aren't among this design's timed runs.", "check_against_measurements": {"summary": "This method failed its check. On 45 pairs that would react, changes in the work of adhesion were 1.3 J/m² from those of liquid drops, mostly read at second hand, where 0.45 was allowed and predicting none gives 0.94. Under half of the large changes had the right sign. The drops' works were divided by 0.78, for temperature. A real drop lies on the products of its reaction, while this film lies on the unreacted crystal. The angle was not scored, and the height and any barrier are unchecked.", "properties": {}}, "work_of_adhesion_J_per_m2": 4.81, "work_to_part_J_per_m2": 4.91, "work_to_part_before_sides_relax_J_per_m2": 5.16, "work_to_part_by_PET_MAD_J_per_m2": 4.76, "given_back_as_sides_relax_J_per_m2": {"film": 0.18, "ceramic": 0.06}, "contact_angle_degrees": 0, "metal_surface_energy_J_per_m2": 2.4, "ceramic_surface_energy_mean_of_both_faces_J_per_m2": 3.41, "first_layer_above_highest_ceramic_atom_angstrom": 2.44, "first_layer_to_nearest_ceramic_atom": {"Ti–Ta": {"least_angstrom": 2.67, "mean_angstrom": 2.79, "film_atoms": 13, "film_atoms_near_the_least": 13, "near_means_within_angstrom": 0.35}, "Ti–C": {"least_angstrom": 3.68, "mean_angstrom": 3.88, "film_atoms": 13, "film_atoms_near_the_least": 13, "near_means_within_angstrom": 0.35}}, "in_the_top_angstrom_of_a_cell_of_the_bare_face": "1 Ta", "area_angstrom2": 100.1, "film_principal_strains": [0.0181, 0.0181], "angle_as_laid_between_film_shortest_in_plane_bond_and_face_shortest_repeat_degrees": 16.1, "k_mesh": [3, 3, 1], "crystals": ["Ta₂C is indexed in P-3m1, with a = 3.103 Å, c = 4.933 Å, as DFT relaxed it. It started from the Crystallography Open Database's entry 8101059, which PET-MAD relaxed first."], "structure_relaxed_by_PET_MAD": {"cell_angstrom": [[0.0, -10.748, 0.0], [9.308, -5.374, 0.0], [0.0, 0.0, 27.785]], "elements": ["Ta", "Ta", "Ta", "Ta", "Ta", "Ta", "Ta", "Ta", "Ta", "Ta", "Ta", "Ta", "C", "C", "C", "C", "C", "C", "C", "C", "C", "C", "C", "C", "Ta", "Ta", "Ta", "Ta", "Ta", "Ta", "Ta", "Ta", "Ta", "Ta", "Ta", "Ta", "Ta", "Ta", "Ta", "Ta", "Ta", "Ta", "Ta", "Ta", "Ta", "Ta", "Ta", "Ta", "C", "C", "C", "C", "C", "C", "C", "C", "C", "C", "C", "C", "Ta", "Ta", "Ta", "Ta", "Ta", "Ta", "Ta", "Ta", "Ta", "Ta", "Ta", "Ta", "Ti", "Ti", "Ti", "Ti", "Ti", "Ti", "Ti", "Ti", "Ti", "Ti", "Ti", "Ti", "Ti", "Ti", "Ti", "Ti", "Ti", "Ti", "Ti", "Ti", "Ti", "Ti", "Ti", "Ti", "Ti", "Ti", "Ti", "Ti", "Ti", "Ti", "Ti", "Ti", "Ti", "Ti", "Ti", "Ti", "Ti", "Ti", "Ti", "Ti", "Ti", "Ti", "Ti", "Ti", "Ti", "Ti", "Ti", "Ti", "Ti", "Ti", "Ti", "Ti"], "positions_angstrom": [[6.207, -12.541, 5.5], [4.656, -9.854, 5.5], [1.553, -9.854, 5.5], [6.207, -7.166, 5.5], [3.104, -7.166, 5.5], [0.001, -7.166, 5.5], [4.656, -4.479, 5.5], [1.553, -4.479, 5.5], [7.758, -9.854, 5.5], [3.104, -1.792, 5.5], [0.001, -1.792, 5.5], [7.758, -4.479, 5.5], [7.758, -13.436, 6.71], [6.206, -10.749, 6.71], [3.104, -10.749, 6.71], [7.758, -8.062, 6.71], [4.655, -8.062, 6.71], [1.552, -8.062, 6.71], [6.206, -5.375, 6.71], [3.104, -5.375, 6.71], [0.001, -5.375, 6.71], [4.655, -2.688, 6.71], [1.552, -2.688, 6.71], [0.001, -0.0, 6.71], [4.654, -11.644, 7.956], [3.103, -8.957, 7.956], [0.0, -8.957, 7.956], [4.654, -6.27, 7.956], [1.551, -6.27, 7.956], [7.757, -11.644, 7.956], [3.103, -3.583, 7.956], [0.0, -3.583, 7.956], [6.206, -8.957, 7.956], [1.551, -0.896, 7.956], [7.757, -6.27, 7.956], [6.206, -3.583, 7.956], [6.22, -12.529, 10.401], [4.657, -9.871, 10.402], [1.561, -9.867, 10.4], [6.192, -7.164, 10.394], [3.103, -7.174, 10.386], [0.008, -7.156, 10.393], [4.661, -4.475, 10.387], [1.544, -4.474, 10.386], [7.739, -9.846, 10.401], [3.108, -1.803, 10.393], [-0.016, -1.792, 10.4], [7.764, -4.464, 10.401], [7.782, -13.405, 11.668], [6.206, -10.749, 11.692], [3.119, -10.784, 11.668], [7.721, -8.057, 11.668], [4.621, -8.074, 11.639], [1.553, -8.062, 11.641], [6.206, -5.375, 11.642], [3.104, -5.375, 11.601], [9.317, -10.714, 11.637], [4.682, -2.711, 11.639], [1.554, -2.689, 11.64], [9.31, -5.375, 11.664], [4.677, -11.736, 12.901], [3.065, -9.006, 12.91], [9.335, -14.325, 12.915], [4.626, -6.262, 12.89], [1.572, -6.251, 12.89], [7.827, -11.581, 12.901], [3.111, -3.614, 12.891], [9.288, -8.901, 12.909], [6.12, -8.93, 12.902], [1.548, -0.926, 12.914], [7.738, -6.254, 12.914], [6.27, -3.592, 12.91], [7.099, -12.282, 15.382], [7.98, -15.029, 15.282], [10.926, -15.536, 15.283], [13.75, -16.152, 15.388], [9.014, -17.831, 15.279], [11.74, -18.442, 15.32], [14.316, -19.483, 15.364], [9.697, -20.864, 15.366], [12.404, -21.509, 15.301], [15.395, -22.459, 15.321], [10.092, -23.618, 15.318], [13.218, -24.178, 15.364], [7.066, -19.969, 15.387], [14.916, -17.768, 17.604], [6.407, -15.272, 17.609], [9.304, -16.134, 17.61], [12.132, -16.897, 17.619], [7.23, -18.201, 17.619], [10.008, -19.071, 17.609], [12.804, -19.862, 17.65], [7.915, -21.208, 17.606], [10.783, -21.992, 17.65], [13.637, -22.678, 17.649], [8.554, -13.304, 17.619], [11.499, -14.057, 17.609], [14.394, -25.552, 17.607], [7.4, -12.002, 19.972], [8.116, -14.896, 19.972], [10.98, -15.723, 19.972], [13.844, -16.549, 19.972], [8.832, -17.79, 19.972], [11.696, -18.616, 19.972], [14.56, -19.443, 19.972], [9.548, -20.684, 19.972], [12.412, -21.51, 19.972], [15.276, -22.337, 19.972], [10.264, -23.577, 19.972], [13.128, -24.404, 19.972], [6.684, -19.857, 19.972], [15.037, -17.79, 22.285], [6.445, -15.309, 22.285], [9.309, -16.136, 22.285], [12.173, -16.963, 22.285], [7.161, -18.203, 22.285], [10.025, -19.03, 22.285], [12.889, -19.857, 22.285], [7.877, -21.097, 22.285], [10.741, -21.924, 22.285], [13.605, -22.75, 22.285], [8.593, -13.242, 22.285], [11.457, -14.069, 22.285], [14.321, -25.644, 22.285]]}, "structure_relaxed_by_DFT": {"cell_angstrom": [[0.0, -10.748, 0.0], [9.308, -5.374, 0.0], [0.0, 0.0, 27.785]], "elements": ["Ta", "Ta", "Ta", "Ta", "Ta", "Ta", "Ta", "Ta", "Ta", "Ta", "Ta", "Ta", "C", "C", "C", "C", "C", "C", "C", "C", "C", "C", "C", "C", "Ta", "Ta", "Ta", "Ta", "Ta", "Ta", "Ta", "Ta", "Ta", "Ta", "Ta", "Ta", "Ta", "Ta", "Ta", "Ta", "Ta", "Ta", "Ta", "Ta", "Ta", "Ta", "Ta", "Ta", "C", "C", "C", "C", "C", "C", "C", "C", "C", "C", "C", "C", "Ta", "Ta", "Ta", "Ta", "Ta", "Ta", "Ta", "Ta", "Ta", "Ta", "Ta", "Ta", "Ti", "Ti", "Ti", "Ti", "Ti", "Ti", "Ti", "Ti", "Ti", "Ti", "Ti", "Ti", "Ti", "Ti", "Ti", "Ti", "Ti", "Ti", "Ti", "Ti", "Ti", "Ti", "Ti", "Ti", "Ti", "Ti", "Ti", "Ti", "Ti", "Ti", "Ti", "Ti", "Ti", "Ti", "Ti", "Ti", "Ti", "Ti", "Ti", "Ti", "Ti", "Ti", "Ti", "Ti", "Ti", "Ti", "Ti", "Ti", "Ti", "Ti", "Ti", "Ti"], "positions_angstrom": [[6.207, -12.541, 5.5], [4.656, -9.854, 5.5], [1.553, -9.854, 5.5], [6.207, -7.166, 5.5], [3.104, -7.166, 5.5], [0.001, -7.166, 5.5], [4.656, -4.479, 5.5], [1.553, -4.479, 5.5], [7.758, -9.854, 5.5], [3.104, -1.792, 5.5], [0.001, -1.792, 5.5], [7.758, -4.479, 5.5], [7.758, -13.436, 6.71], [6.206, -10.749, 6.71], [3.104, -10.749, 6.71], [7.758, -8.062, 6.71], [4.655, -8.062, 6.71], [1.552, -8.062, 6.71], [6.206, -5.375, 6.71], [3.104, -5.375, 6.71], [0.001, -5.375, 6.71], [4.655, -2.688, 6.71], [1.552, -2.688, 6.71], [0.001, -0.0, 6.71], [4.654, -11.644, 7.956], [3.103, -8.957, 7.956], [0.0, -8.957, 7.956], [4.654, -6.27, 7.956], [1.551, -6.27, 7.956], [7.757, -11.644, 7.956], [3.103, -3.583, 7.956], [0.0, -3.583, 7.956], [6.206, -8.957, 7.956], [1.551, -0.896, 7.956], [7.757, -6.27, 7.956], [6.206, -3.583, 7.956], [6.212, -12.528, 10.436], [4.662, -9.864, 10.436], [1.563, -9.863, 10.412], [6.198, -7.162, 10.42], [3.11, -7.173, 10.414], [0.008, -7.161, 10.42], [4.658, -4.469, 10.414], [1.543, -4.481, 10.414], [7.744, -9.854, 10.435], [3.105, -1.8, 10.421], [-0.013, -1.796, 10.412], [7.762, -4.464, 10.412], [7.776, -13.42, 11.659], [6.207, -10.747, 11.699], [3.107, -10.772, 11.66], [7.736, -8.052, 11.659], [4.623, -8.066, 11.656], [1.55, -8.059, 11.634], [6.205, -5.376, 11.634], [3.104, -5.375, 11.615], [9.321, -10.719, 11.654], [4.675, -2.712, 11.656], [1.555, -2.688, 11.634], [9.309, -5.374, 11.64], [4.651, -11.715, 12.916], [3.047, -8.994, 12.911], [9.336, -14.333, 12.91], [4.637, -6.262, 12.901], [1.567, -6.258, 12.9], [7.822, -11.611, 12.917], [3.107, -3.604, 12.902], [9.306, -8.892, 12.91], [6.148, -8.915, 12.917], [1.536, -0.919, 12.91], [7.746, -6.245, 12.909], [6.266, -3.612, 12.911], [7.155, -12.225, 15.436], [7.988, -15.008, 15.29], [10.943, -15.547, 15.292], [13.77, -16.233, 15.443], [8.99, -17.844, 15.291], [11.729, -18.436, 15.345], [14.339, -19.467, 15.379], [9.681, -20.85, 15.375], [12.41, -21.51, 15.294], [15.408, -22.454, 15.344], [10.093, -23.622, 15.345], [13.22, -24.203, 15.379], [6.987, -19.96, 15.441], [14.942, -17.784, 17.606], [6.414, -15.291, 17.595], [9.307, -16.134, 17.562], [12.125, -16.899, 17.612], [7.234, -18.194, 17.611], [10.025, -19.062, 17.597], [12.818, -19.859, 17.643], [7.922, -21.181, 17.604], [10.779, -21.976, 17.644], [13.634, -22.685, 17.643], [8.562, -13.31, 17.61], [11.484, -14.046, 17.596], [14.371, -25.562, 17.606], [7.398, -11.999, 19.937], [8.114, -14.893, 19.937], [10.978, -15.72, 19.937], [13.842, -16.547, 19.937], [8.83, -17.787, 19.937], [11.694, -18.614, 19.937], [14.558, -19.441, 19.937], [9.546, -20.681, 19.937], [12.41, -21.508, 19.937], [15.274, -22.334, 19.937], [10.262, -23.575, 19.937], [13.126, -24.401, 19.937], [6.682, -19.854, 19.937], [15.035, -17.787, 22.25], [6.443, -15.306, 22.25], [9.307, -16.133, 22.25], [12.171, -16.96, 22.25], [7.159, -18.2, 22.25], [10.023, -19.027, 22.25], [12.887, -19.854, 22.25], [7.875, -21.094, 22.25], [10.739, -21.921, 22.25], [13.603, -22.748, 22.25], [8.591, -13.24, 22.25], [11.455, -14.066, 22.25], [14.319, -25.642, 22.25]]}, "work_of_adhesion_is_capped": "The calculated work to part is larger than the metal's own work of cohesion, so the work of adhesion is the latter. The work to part is the interface's, and a margin of under about 0.1 J/m² doesn't settle which would break first.", "notes_on_the_results": {"warnings": ["By PET-MAD's energies of known phases, these two would react, by 0.04 eV an atom. This is their contact before any new phase has grown."]}, "run_times": ["search of a film's placings with PET-MAD (124 atoms): 68 s on 16 vCPUs (AMD EPYC).", "r²SCAN+rVV10 relaxation of a slab, 5 runs (52 to 124 atoms): 57 to 1,270 s each on 16 vCPUs (AMD EPYC, Intel Xeon)."]}